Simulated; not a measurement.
{"formula": "TiSn4O10", "space_group": "P-1", "property": "electronic permittivity and Born charges", "method": {"name": "HSE06 perturbation theory, with the ions held, on the structure from r²SCAN", "program": "dft", "known_error": "In our tests of HSE06 on 19 crystals without moments, the electronic permittivity was typically 2% from the measured one, and at worst 35% too low."}, "notes": ["The indices and the reflectance, at normal incidence, hold well below the gap and above the vibrations, and the polarisability is by Clausius and Mossotti's relation. A single permittivity is a mean over directions, and the single index and the reflectance follow from the mean electronic permittivity. The principal indices are listed lowest first, and the birefringence is their spread.", "Tensors have x along a and y in the plane of a and b, and a Born tensor is that of the atom at its site's listed position, with a row for each direction of the field. An element's sites are numbered in the structure's order.", "The structure's stability wasn't tested in HSE06.", "The values leave out spin–orbit coupling.", "The remaining notes are on the crystal's structure and ground state.", "The gap in r²SCAN is typically 20 to 30% too narrow, by our tests."], "caution": "Some of these results are doubtful; see the notes after them.", "values": {"electronic_permittivity": 4.26, "refractive_index": 2.06, "principal_refractive_indices": [2.003, 2.042, 2.142], "birefringence": 0.139, "reflectance_below_the_gap": 0.12, "electronic_polarisability_Å3_per_formula_unit": 21.9, "electronic_permittivity_tensor": [[4.09, -0.07, -0.04], [-0.07, 4.25, -0.23], [-0.04, -0.23, 4.43]], "born_charges_e": [{"site": "Ti", "mean": 5.69, "tensor": [[5.37, -0.52, -0.3], [-0.49, 5.73, -0.44], [-0.32, -0.45, 5.96]]}, {"site": "Sn1", "mean": 4.33, "tensor": [[3.91, -0.57, -0.37], [-0.56, 4.33, -0.63], [-0.37, -0.64, 4.74]]}, {"site": "Sn2", "mean": 4.52, "tensor": [[4.6, 0.44, 0.05], [0.17, 4.25, 0.15], [0.45, 0.18, 4.72]]}, {"site": "Sn3", "mean": 4.38, "tensor": [[4.03, -0.44, -0.34], [-0.46, 4.32, -0.43], [-0.32, -0.4, 4.81]]}, {"site": "Sn4", "mean": 4.5, "tensor": [[4.41, 0.38, 0.1], [0.26, 4.26, -0.05], [0.32, -0.02, 4.83]]}, {"site": "Sn5", "mean": 4.52, "tensor": [[4.58, 0.2, 0.41], [0.47, 4.89, -0.06], [-0.01, -0.12, 4.1]]}, {"site": "O1", "mean": -2.44, "tensor": [[-2.24, -0.52, -0.8], [-0.48, -2.02, 0.15], [-0.84, 0.12, -3.06]]}, {"site": "O2", "mean": -2.44, "tensor": [[-2.27, -0.53, -0.83], [-0.47, -1.99, 0.18], [-0.83, 0.14, -3.07]]}, {"site": "O3", "mean": -2.45, "tensor": [[-2.24, -0.94, -0.17], [-0.97, -2.86, 0.47], [-0.11, 0.48, -2.25]]}, {"site": "O4", "mean": -2.45, "tensor": [[-2.24, -0.94, -0.18], [-0.97, -2.87, 0.46], [-0.11, 0.51, -2.23]]}, {"site": "O5", "mean": -2.21, "tensor": [[-2.05, -0.56, -0.34], [-0.59, -2.18, 0.1], [-0.42, 0.1, -2.4]]}, {"site": "O6", "mean": -2.44, "tensor": [[-2.61, 1.06, 0.71], [1.05, -2.5, -0.25], [0.68, -0.21, -2.23]]}, {"site": "O7", "mean": -2.44, "tensor": [[-2.59, 1.04, 0.67], [1.03, -2.49, -0.23], [0.66, -0.21, -2.23]]}, {"site": "O8", "mean": -2.23, "tensor": [[-2.1, 0.57, 0.43], [0.55, -2.1, 0.15], [0.44, 0.08, -2.48]]}, {"site": "O9", "mean": -2.22, "tensor": [[-2.15, 0.64, 0.4], [0.64, -2.26, 0.08], [0.4, 0.1, -2.23]]}, {"site": "O10", "mean": -2.21, "tensor": [[-2.15, 0.63, 0.41], [0.62, -2.22, 0.11], [0.4, 0.11, -2.25]]}]}, "structure": {"cell": {"a": 4.732, "b": 5.679, "c": 13.373, "alpha": 78.88, "beta": 89.95, "gamma": 89.94}, "sites": [["Ti", "2i", 0, 0.3982, 0.8014], ["Sn", "1a", 0, 0, 0], ["Sn", "1e", 0.5, 0.5, 0], ["Sn", "2i", 0, 0.7963, 0.6016], ["Sn", "2i", 0.4977, 0.3003, 0.6025], ["Sn", "2i", 0.4998, 0.1015, 0.1995], ["O", "2i", 0.1895, 0.3236, 0.9343], ["O", "2i", 0.1914, 0.5253, 0.3325], ["O", "2i", 0.1911, 0.7026, 0.7435], ["O", "2i", 0.1907, 0.9063, 0.142], ["O", "2i", 0.1909, 0.1184, 0.5399], ["O", "2i", 0.2937, 0.2161, 0.7413], ["O", "2i", 0.2939, 0.4177, 0.1385], ["O", "2i", 0.3067, 0.6175, 0.5387], ["O", "2i", 0.3121, 0.0229, 0.3395], ["O", "2i", 0.3115, 0.8219, 0.9409]], "relaxed_in": "r²SCAN", "starting_structure": "a calculated one from the Materials Project"}, "ground_state": {"method": "r²SCAN", "program": "dft", "energy_above_hull_meV_per_atom": 21, "magnetic_order": "none"}, "notes_on_the_results": {"notes": ["Those differ slightly, which adds to the error of any difference between the runs, and can by itself fail a check.", "The field's k-mesh was a little too coarse. So HSE06's response is corrected by two thirds of the change that r²SCAN shows from that mesh to a converged one, since HSE06's electronic permittivity changed by about that share in our tests. Uncorrected, the mean electronic permittivity is 4.23."]}, "run_times": {"this_property": ["HSE06 single point (30 atoms, 12 k-points): 19 s on 16 vCPUs (AMD EPYC).", "HSE06 DFPT permittivity and Born charges with their ground state (30 atoms, 12 k-points): 15 min on 16 vCPUs (AMD EPYC).", "r²SCAN DFPT permittivity and Born charges with their ground state (30 atoms, 12 k-points): 86 s on 16 vCPUs (AMD EPYC).", "r²SCAN DFPT permittivity and Born charges with their ground state (30 atoms, 50 k-points, further k-points of its own for the field's response): 5 s on one H100 GPU.", "Together these used 4.5 vCPU-hours and 5 s of an H100."]}}